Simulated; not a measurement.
{"formula": "BeAlSiO4(OH)", "space_group": "P2_1/c", "property": "electronic permittivity and Born charges", "method": {"name": "HSE06 perturbation theory, with the ions held, on the structure from r²SCAN", "program": "dft", "known_error": "In our tests of HSE06 on 19 crystals without moments, the electronic permittivity was typically 2% from the measured one, and at worst 35% too low, but no tested crystal was molecular or hydrogen-bonded."}, "notes": ["The indices and the reflectance, at normal incidence, hold well below the gap and above the vibrations, and the polarisability is by Clausius and Mossotti's relation. A single permittivity is a mean over directions, and the single index and the reflectance follow from the mean electronic permittivity. The principal indices are listed lowest first, and the birefringence is their spread.", "Tensors have x along a and y in the plane of a and b, and a Born tensor is that of the atom at its site's listed position, with a row for each direction of the field. An element's sites are numbered in the structure's order.", "The structure's stability wasn't tested in HSE06.", "The remaining notes are on the crystal's structure and ground state.", "The gap in r²SCAN is typically 20 to 30% too narrow, by our tests."], "structure": {"cell": {"a": 4.632, "b": 14.328, "c": 4.778, "beta": 100.26}, "sites": [["Be", "4e", 0.043, 0.1989, 0.3262], ["Al", "4e", 0.4574, 0.555, 0.2486], ["H", "4e", 0.512, 0.2043, 0.4783], ["Si", "4e", 0.0362, 0.6004, 0.6771], ["O", "4e", 0.0261, 0.7002, 0.8434], ["O", "4e", 0.1517, 0.6229, 0.3789], ["O", "4e", 0.2631, 0.5324, 0.8815], ["O", "4e", 0.2891, 0.0532, 0.8991], ["O", "4e", 0.3789, 0.168, 0.3418]], "relaxed_in": "r²SCAN", "starting_structure": "a measured one from the Crystallography Open Database"}, "values": {"electronic_permittivity": 2.7, "refractive_index": 1.64, "principal_refractive_indices": [1.637, 1.639, 1.656], "birefringence": 0.019, "reflectance_below_the_gap": 0.059, "electronic_polarisability_Å3_per_formula_unit": 6.74, "electronic_permittivity_tensor": [[2.7, 0, 0.03], [0, 2.69, 0], [0.03, 0, 2.73]], "born_charges_e": [{"site": "Be", "mean": 1.89, "tensor": [[1.7, -0.1, -0.03], [-0.04, 2.01, -0.12], [0.01, 0.06, 1.96]]}, {"site": "Al", "mean": 3.06, "tensor": [[3.2, 0.02, 0.03], [-0.12, 2.89, -0.07], [-0.03, 0.02, 3.07]]}, {"site": "H", "mean": 0.49, "tensor": [[0.6, 0, 0.06], [0, 0.44, 0], [0.07, 0, 0.43]]}, {"site": "Si", "mean": 3.22, "tensor": [[3.12, -0.01, 0.09], [0.08, 3.23, 0.11], [0.09, 0.1, 3.32]]}, {"site": "O1", "mean": -1.8, "tensor": [[-1.27, 0.16, 0.15], [0.17, -2.21, -0.09], [0.11, -0.16, -1.92]]}, {"site": "O2", "mean": -1.78, "tensor": [[-1.73, 0.22, 0.32], [0.26, -1.62, 0.26], [0.31, 0.25, -1.99]]}, {"site": "O3", "mean": -1.82, "tensor": [[-1.76, 0.42, -0.29], [0.42, -1.66, 0.09], [-0.28, 0.05, -2.03]]}, {"site": "O4", "mean": -1.84, "tensor": [[-2.18, 0.48, -0.27], [0.46, -1.66, 0.03], [-0.23, 0.01, -1.68]]}, {"site": "O5", "mean": -1.42, "tensor": [[-1.69, 0.26, -0.06], [0.27, -1.43, -0.05], [-0.04, -0.06, -1.15]]}]}, "measured": ["The measured refractive index is 1.656, for light polarised along b (assessed by Fleischer et al., U.S. Geological Survey Bulletin 1627, 1984). In this crystal's measurements, a, b and c should be those of about 4.63, 14.32 and 4.78 Å. They haven't been renamed to suit the calculated cell, which may name its axes otherwise, as may the papers.", "An index that is measured with visible or near-infrared light lies above its long-wavelength limit, and the more so the nearer the light is to the gap.", "Measured: refractive index 1.655 (euclase, single crystal, at 589 nm, single value).", "Measured: refractive index 1.65 (euclase, at 589 nm, single value listed).", "Measured: size of the birefringence 0.02 (euclase, at 589 nm, natural mineral).", "Measured: size of the birefringence 0.019 (euclase, single crystal, at 589 nm)."], "ground_state": {"method": "r²SCAN", "program": "dft", "energy_above_hull_meV_per_atom": 0, "magnetic_order": "none"}, "run_times": {"this_property": ["HSE06 single point (36 atoms, 10 k-points): 7 s on 16 vCPUs (AMD EPYC).", "HSE06 DFPT permittivity and Born charges with their ground state (36 atoms, 10 k-points, further k-points of its own for the field's response): 43 s on 16 vCPUs (AMD EPYC).", "Together these used 13 vCPU-minutes."]}}